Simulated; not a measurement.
{"formula": "ZnP2", "space_group": "P4_32_12", "property": "surface energy and band edges", "of": {"face": "(1 0 1)", "termination": "Zn (out of ZnP), with P (out of ZnP) at 0.19 Å and P at 0.74 Å beneath it as cut"}, "method": {"name": "r²SCAN on a slab, with HSE06 for the band edges that are marked so", "program": "dft", "known_error": "In our tests on ten faces, ionisation energies were on average 0.4 eV off in HSE06 and 0.8 in r²SCAN, and up to 1.1 and 1.7 too low (MgO), and seven faces' affinities 0.3 and 0.4 eV off on average, and up to 0.9 and 1.2; the surface energy is untested."}, "notes": ["The band edges are the crystal's own, and leave out the face's states in the gap.", "The cut isn't flat, but goes round some atoms.", "The cut breaks 10.3 Zn–P (2.37 to 2.40 Å) and 2.1 P–P (2.22 Å) bonds per nm², for the two new faces together.", "The slab is bare and stoichiometric. A learned potential (PET-OMat) chose its cut and starting positions, from which r²SCAN relaxed it, with its middle held. A reconstruction may have been missed.", "The remaining notes are on the crystal's structure and ground state.", "The gap in r²SCAN is typically 20 to 30% too narrow, by our tests."], "caution": "Some of these results are doubtful; see the notes after them.", "structure": {"cell": {"a": 5.059, "c": 18.43}, "sites": [["Zn", "8b", 0.1373, 0.3456, 0.1991], ["P", "8b", 0.0087, 0.0178, 0.374], ["P", "8b", 0.1808, 0.6967, 0.441]], "relaxed_in": "r²SCAN", "starting_structure": "a measured one from the Crystallography Open Database", "slab": {"atoms": 120, "thickness_A": 24.4, "surface_cell": {"a": 5.06, "b": 19.11, "gamma": 90.0}}}, "values": {"surface_energy_J_per_m2": 0.94, "ionisation_energy_eV": 5.35, "electron_affinity_eV": 3.72, "ionisation_energy_hse06_eV": 5.58, "electron_affinity_hse06_eV": 3.44, "gap_at_face_eV": 0.89, "empty_surface_states_below_conduction_bottom_eV": 0.75, "tensile_surface_stress_averaged_over_directions_N_per_m": 0.5, "outer_atoms_move_out_from_slab_middle_A": {"Zn": -1.28}}, "ground_state": {"method": "r²SCAN", "program": "dft", "energy_above_hull_meV_per_atom": 0, "magnetic_order": "none"}, "notes_on_the_results": {"notes": ["Relaxing forms new Zn–P bonds of 2.42 Å in place of severed ones.", "It moves Zn atoms by up to 1.5 Å, so the values are of a face that has rearranged, and may no longer end as it was cut.", "Another cut of this face gives 0.96 J/m²."]}, "run_times": {"this_property": ["The learned potential PET-OMat, first guess at the structure, which DFT may not use (24 atoms): 10 s on 4 vCPUs (Intel Xeon).", "The learned potential PET-OMat, screening and relaxations of candidate slabs, 4 runs: from 50 s (at most 128 atoms, 1 face) to 5.2 min (at most 128 atoms, 13 faces) on 16 vCPUs, summing to 12 min.", "r²SCAN relaxation in a fixed cell, 9 runs (cell with vacuum): from 28 s (24 atoms, 16 k-points, 3 steps) to 65 min (120 atoms, 16 k-points, 6 steps) on 16 vCPUs, summing to 2.7 h.", "r²SCAN single point, 4 runs (24 atoms): from 21 s (9 k-points, cell with vacuum) to 2.3 min (84 k-points) on 4 vCPUs (Intel Xeon), summing to 3.6 min.", "r²SCAN single point, 11 runs: from 34 s (72 atoms, 4 k-points, cell with vacuum) to 18 min (120 atoms, 33 k-points, cell with vacuum) on 16 vCPUs, summing to 53 min.", "r²SCAN single point with band energies, 4 runs (cell with vacuum): from 86 s (48 atoms, 16 k-points, bands at 24 k-points) to 27 min (120 atoms, 33 k-points, bands at 13 k-points) on 16 vCPUs (AMD EPYC), summing to 63 min.", "r²SCAN single point with band energies, 2 runs (24 atoms, bands at 1 k-point): 16 s (16 k-points) and 26 s (36 k-points) on 4 vCPUs (AMD EPYC).", "HSE06 single point with band energies (24 atoms, 36 k-points, bands at 1 k-point): 4.1 min on 16 vCPUs (AMD EPYC).", "HSE06 single point (24 atoms, 9 k-points, cell with vacuum): 97 s on 16 vCPUs (AMD EPYC).", "HSE06 single point, 3 runs (72 atoms, 4 k-points, cell with vacuum): 19 to 43 min each on 32 vCPUs, summing to 82 min.", "Together these used 123 vCPU-hours.", "These runs were for 4 cuts of its faces together."]}}